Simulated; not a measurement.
{"formula": "PtGe2", "space_group": "Pnnm", "property": "dilute substitutional solute", "of": {"solute": "Zr"}, "method": {"name": "r²SCAN supercell, relaxed in a fixed cell and corrected for its strain", "program": "dft", "known_error": "In pure non-magnetic metals, plain r²SCAN missed 22 measured heats of solution by 0.13 eV on average and up to 0.5, 32 changes of volume by 0.6 Å³ and up to 3.8, with transition metals' the worst, and 18 bindings with a vacancy by 0.07 eV and up to 0.2, and all three heats at saturation were 0.3 to 0.7 eV too high; no compound was checked."}, "notes": ["One atom of Zr took the place of one of Ge or Pt in a supercell of 48 atoms that repeats every 10.3 Å, and the atoms were relaxed in the fixed cell. Each of two unlike sites was calculated.", "The values leave out spin–orbit coupling."], "caution": "Some of these results are doubtful; see the notes after them.", "structure": {"cell": {"a": 5.763, "b": 6.227, "c": 2.962}, "sites": [["Pt", "2a", 0, 0, 0], ["Ge", "4g", 0.168, 0.3732, 0]], "relaxed_in": "r²SCAN", "starting_structure": "a measured one from the Crystallography Open Database"}, "values": {"replaces": "Ge", "heat_of_solution_from_its_element_eV": -0.2, "chemical_potential_of_the_replaced_atom_for_that_heat_from_its_element_eV": 0.0, "heat_of_solution_at_saturation_eV": 2.15, "change_of_volume_Å3_per_solute_atom": 5.9}, "ground_state": {"method": "r²SCAN", "program": "dft", "energy_above_hull_meV_per_atom": 16, "magnetic_order": "none"}, "notes_on_the_results": {"notes": ["Its heat of solution on Ge is −0.20 eV, counted from ω-Zr (space group P6/mmm, lower in r²SCAN than its usual form), so dissolving it gives off heat. That is for the growth of the host that favours the solute most, with a chemical potential, counted from the element at 0 K, of 0.00 eV for Ge, in equilibrium with elemental Ge. The heat would be 0.14 eV on Pt, in the growth that favours each. At saturation the heat on Ge is 2.15 eV, with chemical potentials, counted from the elements at 0 K, of −2.35 eV for Zr and 0.00 eV for Ge, in equilibrium with elemental Ge, solid Pt₂Ge₃ from the Materials Project and solid ZrPtGe (structure by analogy). That heat depends on how stable solid ZrPtGe really is, for which only a predicted structure was used. The higher the heat at saturation, the less dissolves.", "With the Zr on Ge, relaxing moves the nearest atoms: 3 Ge by between 0.07 Å inwards and 0.78 Å outwards; 3 Pt by 0.02 Å inwards on average. The Zr ends 0.51 Å off the site, and as nearest neighbours has 3 Pt at 2.70 to 2.77 Å and 3 Ge at 2.77 to 2.94 Å. By the cell's stress and the host's bulk modulus, each atom of Zr would swell the crystal by 5.9 Å³, or 34% of a mean atom's volume. For the fixed cell's strain, 0.01 eV has been taken off its energy there. The Zr has next to no moment.", "On Pt the Zr would change the volume by +9.9 Å³, ends 1.03 Å off the site, and has 7 Ge at 2.76 to 3.27 Å and 2 Pt at 2.90 Å.", "No site between the atoms was calculated. Each cell was relaxed again after the Zr had been pushed 0.3 Å off its place, so that no symmetry could hold it. That lowered the cell's energy by 0.29 eV for the lone Zr on Pt, and the results above are for that form. A lower form may still have been missed. Zero-point motion and the entropy of vibrations are left out.", "The remaining notes are on the crystal's structure and ground state.", "Learned potentials relaxed some other structures of this formula and put them higher, and DFT didn't calculate them, so one may still be lower."]}, "run_times": {"this_property": ["Choice of a supercell: 3 s on 16 vCPUs (AMD EPYC).", "r²SCAN single point (6 atoms, 1,536 k-points): 19 s on 4 vCPUs (AMD EPYC).", "r²SCAN single point, 2 runs (6 atoms, 1,536 k-points): 28 s each on 4 vCPUs (AMD EPYC).", "r²SCAN single point, 6 runs (48 atoms): from 40 s (3×3×3 k-mesh, spin-polarised) to 6.7 min (192 k-points) on 16 vCPUs, summing to 13 min.", "r²SCAN relaxation in a fixed cell, 7 runs (48 atoms, 3×3×3 k-mesh): from 27 s to 2.5 min (both of those: 5 steps) on 16 vCPUs, summing to 9.3 min.", "Together these used 6.1 vCPU-hours.", "Its runs, timed or not, include those on the perfect crystal, but not any shared ones behind its elements' energies and its competing phases."]}}